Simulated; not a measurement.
{"formula": "Fe3Co", "space_group": "Immm", "property": "relaxed structure and formation energy", "method": {"name": "r²SCAN", "program": "dft", "known_error": "On magnetic metals in our tests, it missed measured formation enthalpies by 0.08 eV per atom and volumes by 2% on average. Its competing phases and elements may have used one too. Put on one zero, their energies agreed within 0.13 meV per atom in nine of ten, but about one magnetic run in fifty ended in another state."}, "notes": ["A learned potential took the relaxation's first steps, and DFT finished it. No distortion of lower symmetry was looked for, except any that an order of spins or orbitals brings, so the crystal may be unstable against one.", "The hull is built from a list of measured and predicted phases of these elements, in the same method. Most of those were relaxed by a learned potential and then loosely by DFT, which in a few left the potential's cell as it was.", "In our tests the cohesive energies of 22 transition metals missed by 0.4 eV per atom on average, and a compound carries its elements' errors in proportion.", "The states at the Fermi level are averaged over about 0.1 eV.", "A label such as Fe1 counts that element's sites, in the structure's order.", "The formation energy is relative to ferromagnetic bcc Fe and ferromagnetic fcc Co (lower in r²SCAN than its usual form).", "r²SCAN puts the magnetic metals Cr, Fe and Co too low in energy beside many of their compounds, so one that has been made can seem unstable, most of all where that element is among its competing phases. In our tests, the formation energies of CoSb, Co₂P, Zr₂Co, HfCo₂, FeGe, FeSi and Cr₃Si lay about 0.1 to 0.2 eV per atom above measured ones, but those of Pt's alloys with Cr or Fe (CrPt₃, FePt, FePt₃ and Fe₃Pt) lay about as far below.", "r²SCAN can give a metal moments that are too large, or that the real one lacks, and can choose the wrong order."], "structure": {"cell": {"a": 2.829, "b": 4.013, "c": 8.107}, "sites": [["Fe", "2a", 0, 0, 0], ["Fe", "4j", 0.5, 0, 0.2543], ["Co", "2c", 0.5, 0.5, 0]], "relaxed_in": "r²SCAN", "before_relaxation": {"source": "a calculated one from the Alexandria database", "space_group": "Immm", "cell": {"a": 2.838, "b": 4.034, "c": 8.083}, "sites": [["Fe", "2a", 0, 0, 0], ["Fe", "4j", 0.5, 0, 0.2518], ["Co", "2c", 0.5, 0.5, 0]]}}, "values": {"formation_energy_eV_per_atom": -0.129, "energy_above_hull_meV_per_atom": 2, "cohesive_energy_eV_per_atom": 4.81, "band_gap_eV": 0.0, "states_at_fermi_level_per_eV_per_atom": 0.34, "unenhanced_sommerfeld_coefficient_mJ_per_K2_per_mol_of_atoms": 0.79, "density_g_per_cm3": 8.17, "volume_Å3_per_atom": 11.51, "magnetic_order": "ferromagnetic", "kind_of_order_is_decided_in_this_method": true, "net_moment_μB_per_formula_unit": 9.9, "dimensions_of_bonding": 3, "is_polar": false, "nearest_neighbours_Å": {"Fe–Co": 2.44}, "neighbours": {"Fe1": "4 Co at 2.46 Å and 10 Fe (4 at 2.50 and 6 at 2.83 Å)", "Fe2": "4 Co (2 at 2.44 and 2 at 2.88 Å) and 10 Fe (4 at 2.46, 2 at 2.50 and 4 at 2.83 Å)", "Co": "12 Fe (4 at 2.44, 4 at 2.46 and 4 at 2.88 Å) and 2 Co at 2.83 Å"}, "lowest_mixture_of_other_formulas": [{"formula": "Fe5Co2", "space_group": "R-3m", "share_of_atoms": 0.583, "formation_energy_eV_per_atom": -0.146, "structure_is_from": "Alexandria"}, {"formula": "Fe4Co", "space_group": "I4/mmm", "share_of_atoms": 0.417, "formation_energy_eV_per_atom": -0.109, "structure_is_from": "Alexandria"}], "energy_above_that_mixture_meV_per_atom": 2}, "measured": ["Measured on Fe0.75Co0.25 (alloy, Im-3m): saturation moment per atom 2.45 μB (magnetization)."], "notes_on_the_results": {"notes": ["Another structure of this formula, one from the Materials Project in space group P4/mmm, lies 3 meV per atom above the crystal, which counts as a tie, and has nearly the same volume."]}, "run_times": {"relaxation_and_ground_state": ["The learned potential PET-OMat, first guess at the structure, which DFT may not use (4 atoms): 8 s on 4 vCPUs (AMD EPYC).", "r²SCAN single point, 11 runs: from 6 s (4 atoms, 648 k-points, light settings) to 21 s (8 atoms, 400 k-points, spin-polarised, light settings) on 4 vCPUs (AMD EPYC), summing to 1.9 min.", "r²SCAN single point, 8 runs (spin-polarised): from 9 s (8 atoms, 512 k-points, light settings) to 19 s (8 atoms, 1,000 k-points) on 16 vCPUs (AMD EPYC), summing to 1.7 min.", "r²SCAN relaxation, 8 runs (spin-polarised): from 9 s (8 atoms, 392 k-points, 5 steps) to 27 s (8 atoms, 448 k-points, 9 steps) on 16 vCPUs (AMD EPYC), summing to 2.4 min.", "r²SCAN single point (4 atoms, 648 k-points, spin-polarised, light settings): 91 s on 4 vCPUs (AMD EPYC).", "r²SCAN single point (8 atoms, 324 k-points, spin-polarised, light settings): 58 s on 16 vCPUs (AMD EPYC).", "r²SCAN single point, with its SCF unconverged (8 atoms, 324 k-points, spin-polarised, light settings): 2.5 min on 4 vCPUs (AMD EPYC).", "r²SCAN relaxation, with its SCF unconverged (8 atoms, 420 k-points, spin-polarised, 11 steps): 3.5 min on 16 vCPUs (AMD EPYC).", "r²SCAN relaxation (8 atoms, 420 k-points, spin-polarised, 27 steps): 20 min on 16 vCPUs (AMD EPYC).", "r²SCAN single point with band energies (4 atoms, 5,184 k-points, bands at 639 k-points, spin-polarised): 19 s on 16 vCPUs (AMD EPYC).", "Together these used 8.2 vCPU-hours."]}}